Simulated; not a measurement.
{"formula": "BiSbSeBr", "space_group": "R-3m", "property": "relaxed structure and formation energy", "method": {"name": "r²SCAN+rVV10", "program": "dft", "known_error": "On layered crystals in our tests, it missed measured formation enthalpies by 0.08 eV per atom and volumes by 1.9% on average. Its competing phases and elements may have used any of our builds. Put on one zero, their energies agreed within 0.13 meV per atom in nine of ten, but about one magnetic run in fifty ended in another state."}, "notes": ["The hull is built from a list of measured and predicted phases of these elements, in the same method. Most of those were relaxed by a learned potential and then loosely by DFT, which in a few left the potential's cell as it was.", "Without spin–orbit coupling, which lowers free atoms of Tl, Pb, Bi and Po, the cohesive energy is too high.", "Our list of phases has no other structure of this formula, so none was compared.", "Without spin–orbit coupling, the gap in r²SCAN+rVV10 of a compound of Pb, Bi or Po can be far wider than the real one, as it is in PbTe and Bi₂Te₃.", "With spin–orbit coupling a gap in r²SCAN+rVV10 is usually too narrow, so it needn't be nearer the real one than the gap without."], "caution": "Some of these results are doubtful; see the notes after them.", "values": {"formation_energy_eV_per_atom": -0.45, "energy_above_hull_meV_per_atom": 24, "cohesive_energy_eV_per_atom": 2.83, "band_gap_eV": 0.33, "gap_is_direct": false, "least_direct_gap_eV": 0.42, "density_g_per_cm3": 6.26, "volume_Å3_per_atom": 32.49, "magnetic_order": "none", "formation_energy_with_spin_orbit_eV_per_atom": -0.385, "band_gap_with_spin_orbit_eV": 0.0, "states_at_fermi_level_with_spin_orbit_per_eV_per_atom": 0.1, "dimensions_of_bonding": 2, "is_polar": false, "nearest_neighbours_Å": {"Bi–Se": 2.84, "Sb–Sb": 2.87, "Bi–Br": 3.06}, "neighbours": {"Bi": "3 Se at 2.84 Å and 3 Br at 3.06 Å [BiSe₃Br₃ octahedron, angles 85 to 93°]", "Sb": "3 Sb at 2.87 Å [trigonal pyramid]", "Se": "3 Bi at 2.84 Å", "Br": "3 Bi at 3.06 Å"}, "lowest_mixture_of_other_formulas": [{"formula": "BiSeBr", "space_group": "Pnma", "share_of_atoms": 0.75, "formation_energy_eV_per_atom": -0.633, "structure_is_from": "the Materials Project"}, {"formula": "Sb", "share_of_atoms": 0.25}], "energy_above_that_mixture_meV_per_atom": 24}, "structure": {"cell": {"a": 4.136, "c": 52.639}, "sites": [["Bi", "6c", 0, 0, 0.0565], ["Sb", "6c", 0, 0, 0.1818], ["Se", "6c", 0, 0, 0.3061], ["Br", "6c", 0, 0, 0.4263]], "relaxed_in": "r²SCAN+rVV10", "before_relaxation": {"source": "a calculated one, made by putting other elements into a structure from the Materials Project or the Crystallography Open Database and relaxing it with the learned potential PET-OMat", "space_group": "R-3m", "cell": {"a": 4.175, "c": 58.535}, "sites": [["Bi", "6c", 0, 0, 0.0531], ["Sb", "6c", 0, 0, 0.1806], ["Se", "6c", 0, 0, 0.3068], ["Br", "6c", 0, 0, 0.4193]]}}, "notes_on_the_results": {"notes": ["DFT reaches this structure both by itself and after a learned potential has taken the relaxation's first steps. No distortion of lower symmetry was looked for, except any that an order of spins or orbitals brings, so the crystal may be unstable against one.", "The values with spin–orbit coupling rest on a further run, with no atom moved. All the others leave it out. In our tests on four compounds of Pb, formation energies lay 0.12 eV per atom below measured enthalpies on average without the coupling, and 0.03 below with it. The states at the Fermi level that it has with the coupling are averaged over about 0.1 eV. The states at the Fermi level with the coupling are only rough, and may be far too few, since their tetrahedra aren't corrected for the bands' curvature. The states vary steeply with energy near the Fermi level, so their average can be far from the density at that level itself.", "With a gap as narrow as this crystal's, r²SCAN+rVV10 can put the wrong valley lowest, as it does in Ge.", "Through its 3 Se and 3 Br, Bi shares edges with 6 Bi. That count leaves out Sb.", "The strongest bonds, judged by their lengths, form layers, and the shortest contact between those is Se–Se at 3.73 Å.", "The formation energy is relative to rhombohedral Bi, rhombohedral Sb, trigonal Se and solid Br₂.", "No moments survive from a start with parallel spins.", "The band gap is indirect, from a point near k = (0.09, 0.09, 1.49) to the zone-boundary point k = (0, 0, 1.5). At their nearest, the two edges' k-points lie 0.27 Å⁻¹ apart. The least direct gap lies at the zone-boundary point k = (0, 0, 1.5). Here k is in the reciprocal axes of the conventional cell.", "With spin–orbit coupling it has no gap, as the valence and conduction bands touch."]}, "run_times": {"relaxation_and_ground_state": ["r²SCAN+rVV10 single point, 3 runs (8 atoms, 49 k-points): from 13 s to 22 s (spin-polarised) on 4 vCPUs, summing to 49 s.", "r²SCAN+rVV10 relaxation, 4 runs (8 atoms): from 6 s (49 k-points, 4 steps) to 18 s (196 k-points, 6 steps) on 4 vCPUs, summing to 54 s.", "r²SCAN+rVV10 single point with band energies, 3 runs (8 atoms, 121 k-points): from 11 s (bands at 26 k-points) to 12 s (bands at 64 k-points) on 4 vCPUs, summing to 34 s.", "r²SCAN+rVV10+SOC single point with band energies (8 atoms, 49 k-points, bands at 9 k-points): 13 s on 4 vCPUs (AMD EPYC 9R45).", "r²SCAN+rVV10+SOC single point with density of states (8 atoms, 100 k-points, 800-point k-mesh for the density of states): 3.7 min on 4 vCPUs (Intel Xeon 6975P-C).", "Together these used 25 vCPU-minutes."]}}